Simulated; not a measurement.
{"formula": "Mo6Ni6C", "space_group": "Fd-3m", "property": "optical response and colour of a metal", "method": {"name": "r²SCAN", "program": "dft", "known_error": "In our tests on 21 metals, its reflectance near 633 nm missed the measured one by 4 percentage points in the median, but by 19 to 28 in copper, TiN and AuAl₂, and in an earlier test by 38 in VN."}, "notes": ["The spectrum is that of independent particles, without local fields or spin–orbit coupling. The free electrons' damping isn't calculated, but taken as 0.1 eV. The transitions between bands are smeared by 0.1 eV, and their lifetimes, which would smooth peaks and dips, are left out.", "A reflectance is a flat surface's at normal incidence, and the colour is that of its mirror reflection in daylight. They and ε are means over polarisations. The film is free-standing and has that mean ε, and the sunlight is AM1.5G. The sphere is far smaller than the wavelength, and a value for a range is a mean over photon energy.", "The lowest plasmon is taken as the first energy at which ε₁ rises through zero with an ε₂ under 2, or under 5 if that zero is sharp. The strongest peak of energy loss can lie far higher. Over 8 eV ε₁ often grazes zero, so the plasmon can be many eV wide, and another zero could have counted. Its energy hasn't been tested against measurement."], "values": {"unscreened_plasma_energy_of_free_electrons_eV": 2.3, "lowest_plasmon_eV": 10.21, "interband_onset_eV": null, "reflectance_percent": {"450 nm": 61, "550 nm": 61, "633 nm": 68, "650 nm": 68}, "permittivity_at_633_nm": {"ε1": -12, "ε2": 32}, "interband_ε2": {"0.5 eV": 173, "0.75 eV": 105, "1 eV": 65, "1.25 eV": 53, "1.5 eV": 45, "2 eV": 31, "3 eV": 22, "5 eV": 11}, "plasmonic_quality_−ε1/ε2_at_633_nm": 0.37, "colour_CIELAB": {"L*": 83, "a*": 4, "b*": 2, "C*": 4}, "sunlight_absorbed_by_an_opaque_piece_percent": 31, "daylight_through_a_10_nm_film_percent": 15, "absorption_of_a_small_sphere_in_water_um2_per_um3": {"400 to 700 nm": 10, "700 to 1350 nm": 2.9}, "mean_interband_ε2_from_800_to_2500_nm": 81}, "structure": {"origin_choice": 2, "cell": {"a": 10.827}, "sites": [["Mo", "48f", 0.4258, 0.125, 0.125], ["Ni", "16c", 0, 0, 0], ["Ni", "32e", 0.2082, 0.2082, 0.2082], ["C", "8b", 0.375, 0.375, 0.375]], "relaxed_in": "r²SCAN", "starting_structure": "a calculated one from the Materials Project"}, "ground_state": {"method": "r²SCAN", "program": "dft", "energy_above_hull_meV_per_atom": 0, "magnetic_order": "none"}, "notes_on_the_results": {"notes": ["The DFT code found the electrons' ground state again for the spectrum, with its own PAW datasets, at the structure that an earlier build had relaxed. The spectrum's ε₁ includes, at each photon energy, the part from the empty bands above those that are summed, and from the atoms' cores where their datasets allow that.", "With the transitions between bands, the lowest plasmon lies at 10.21 eV, where the mean ε₁ rises through zero and ε₂, with the free electrons' part, is 1.9.", "The mean ε₂ of the transitions between bands is already over 1 at 0.3 eV, the lowest energy that is looked at, so no onset is given. A clear window, in which it stays under 1 just above the plasmon, is looked for only where the plasmon lies under 5 eV.", "The absorption of a small sphere of it in water has no strong, clear peak between 0.5 and 5 eV, but rises to 42 μm² per μm³ by 5 eV. The sphere's plasmon needs ε₁ near −3.5 and a small ε₂."]}, "run_times": {"this_property": ["r²SCAN single point with independent-particle optics (26 atoms, 6×6×6 k-mesh, 225 empty bands, k·p interpolation between the k-points): 2.2 min on 16 vCPUs (Intel Xeon)."]}}